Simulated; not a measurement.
{"step": "BF* → B* + F*", "covered_by": "B*, 26 in the cell, or 23.2 a nm²", "face": "Mo(110)", "about": "Part of a network of reactions for the thermal atomic layer deposition of Mo on itself. The slab was cut from the crystal at rev-vdW-DF2's lattice (a = 3.149 Å), and is 6.7 Å thick, with its lowest 50% of atoms held. In rev-vdW-DF2's tests of this slab with Cl, CO and an adatom, a finer k-mesh than the energies' moved an energy of adsorption by up to 0.03 eV (1.5%), a wider cell (where the site was the same) by 0.02 eV (0.8%), and more held layers by 0.02 eV (0.9%), where the percentages are of those energies' mean size. ", "method": "Plane-wave PAW DFT in our DFT code. rev-vdW-DF2 made the structures and vibrations, from starts that learned potentials proposed, and r²SCAN+rVV10, optB88-vdW and RPBE are single points on those structures. optB88-vdW is close kin to rev-vdW-DF2, so their agreement shows little. RPBE has no dispersion, so it binds large fragments too weakly, to the slab and to each other. A star marks what is adsorbed. Energies are electronic, with no zero-point energy unless they say so. PET-MAD ran with D3 dispersion. The slab is Mo64, with its lowest 32 atoms held, in a cell of 1.12 nm² by 25 Å, with a dipole correction. Its k-mesh is 2×2 shifted for structures and 3×3 for energies, which are extrapolated from a Gaussian smearing of 0.2 eV. Each energy had a search for lower electronic states. rev-vdW-DF2's also tested for a magnet, and the other methods have spin only where it found one. In a bond or a structure the slab's atoms are marked (s) and the layer's (l), and z is from the slab's highest atom under the layer alone. Atoms count as bonded within 1.22 times the sum of their covalent radii plus 0.1 Å, and hollows of different stacking aren't told apart. Wavenumbers are with the slab held still, so by the reduced mass the stretch of a bond to one of its atoms is too low, by up to about half where that atom is much the lighter. The layer is held still too, so the stretch of a heavy atom's bond to one of its light atoms can be several times too low. The layer serves as the surface. Its atoms stay near their places in the lowest arrangement found in which all touch the slab, and none of the slab's moves by over about 1.8 Å. Each energy is taken against that layer alone. Whatever the equation names is added to the whole layer. Whether such a layer would form, or last at a process's temperature, isn't tested here. Each reactant and product is at its lowest found, in a cell of its own with the whole layer.", "the_layer_alone_in_rev-vdW-DF2": {"copies_by_their_bonds": {"B to 3 Mo": 22, "B to 4 Mo": 4}, "contacts_of_bonding_length_between_copies": {"B–B": 40}}, "search": "The learned potential PET-MAD began 18 scans and 40 guesses with the bonds half made, and refined the lowest. DFT tried 1 of its lowest paths, and a lower one may exist. Moves between sites are taken to be faster than the step.", "known_errors": ["Against 15 barriers of small molecules on Ru, Rh, Ir and NiAl, derived from measurements (three are those of functionals that match molecular beams, one of them RPBE), the mean absolute error was 0.41 eV (46% of the mean size) in rev-vdW-DF2, 0.50 (55%) in r²SCAN+rVV10, 0.35 (39%) in optB88-vdW and 0.16 (18%) in RPBE. On average rev-vdW-DF2 put the 7 from the gas 0.56 eV (77%) too low, the 5 splittings on the surface 0.29 eV (31%) too low and the 3 recombinations 0.28 eV (22%) too high. In rev-vdW-DF2, 29 differences between them of over 0.2 eV (0.87 on average) were 58% off, and 86% had the right sign. So rev-vdW-DF2 missed our pass mark (0.2 eV and 25%, with differences under 50% off and 85% right in sign). RPBE met it. Trends between faces are barely tested. No measured case had a halogen, a precursor or a large ligand, or was on Mo or a silicide.", "That check is of clean faces. Among spectators only two values were checked, water's binding among O on Ru and CO's barrier to burning among O on Rh (with 0.44 of a layer, against the measured 0.5), and the mean absolute error was 0.18 eV (20% of the mean size) in rev-vdW-DF2, 0.33 (37%) in r²SCAN+rVV10, 0.18 (21%) in optB88-vdW and 0.27 (30%) in RPBE. These are too few for a pass.", "A lower arrangement may exist. A fragment that is no step's reactant has seldom had such a start.", "Of 161 random states and tops on covered faces, a search twice as long from another seed found one lower by over 0.1 eV for 29 (18%), by 1.12 eV at most, and only a higher one for 25. It found one for 1 of the 2 that had none.", "In 14 random cases with no spin in the narrower cells, VASP's r²SCAN+rVV10 gave the saddles' heights over their two ends within 0.008 eV of this program's on average (1.0% of their mean size), and 0.04 eV at worst."], "outcome": "The top is a saddle that was converged on DFT's forces, with a negative curvature along its mode. DFT relaxations from its two sides gave the structures before and after it. Those could stop at 0.05 eV/Å, so either may be a shelf and no true minimum.", "top_above_the_reactants_eV": {"covered": {"rev-vdW-DF2": 1.36, "r²SCAN+rVV10": 1.56, "optB88-vdW": 1.37, "RPBE": 1.49, "range": "0.20 eV, 14% of their mean size (0.20 eV without RPBE)"}, "clean": {"rev-vdW-DF2": 1.44, "r²SCAN+rVV10": 1.48, "optB88-vdW": 1.44, "RPBE": 1.54}}, "top_above_the_products_eV": {"covered": {"rev-vdW-DF2": 1.42, "r²SCAN+rVV10": 1.72, "optB88-vdW": 1.39, "RPBE": 1.48, "range": "0.33 eV, 22% of their mean size (0.33 eV without RPBE)"}, "clean": {"rev-vdW-DF2": 1.07, "r²SCAN+rVV10": 1.28, "optB88-vdW": 1.09, "RPBE": 0.99}}, "reaction_energy_eV": {"covered": {"rev-vdW-DF2": -0.07, "r²SCAN+rVV10": -0.16, "optB88-vdW": -0.02, "RPBE": 0.01, "range": "0.17 eV, of values near zero (0.14 eV without RPBE)", "signs": "too near zero to tell"}, "clean": {"rev-vdW-DF2": 0.37, "r²SCAN+rVV10": 0.2, "optB88-vdW": 0.35, "RPBE": 0.55}}, "rise_of_the_top_from_the_clean_face_eV": {"rev-vdW-DF2": -0.42, "r²SCAN+rVV10": -0.27, "optB88-vdW": -0.31, "RPBE": -0.44, "range": "0.17 eV, 47% of their mean size (0.15 eV without RPBE)", "signs": "agree"}, "rates": {"about": "By transition-state theory, at kT/h over the highest in free energy of the top and the two sides, with no tunnelling, diffusion or count of equivalent paths. Where two fragments meet, a constant is per site, and is to be multiplied by both coverages. The adsorbate's atoms vibrate harmonically on a rigid slab, with imaginary modes and those under 50 cm⁻¹ raised to that, which understates the entropy of what is loosely bound. They leave out the layer's own vibrations and the entropy of its arrangements.", "°C": [200, 300, 400], "forward": {"rev-vdW-DF2_zero_point_change_to_the_top_eV": -0.02, "rev-vdW-DF2_prefactor_over_the_top_at_300_°C_per_s": "2.6e+12", "log10_rate_constant_per_s": {"rev-vdW-DF2": [-1.8, 0.7, 2.4], "r²SCAN+rVV10": [-4.0, -1.1, 0.9], "optB88-vdW": [-1.9, 0.6, 2.4], "RPBE": [-3.2, -0.5, 1.5], "range": [2.2, 1.8, 1.5], "range_without_RPBE": [2.2, 1.8, 1.5]}}, "backward": {"rev-vdW-DF2_zero_point_change_to_the_top_eV": -0.04, "rev-vdW-DF2_prefactor_over_the_top_at_300_°C_per_s": "6.4e+12", "log10_rate_constant_per_s": {"rev-vdW-DF2": [-2.0, 0.7, 2.5], "r²SCAN+rVV10": [-5.1, -1.9, 0.3], "optB88-vdW": [-1.6, 1.0, 2.8], "RPBE": [-2.5, 0.2, 2.1], "range": [3.5, 2.9, 2.5], "range_without_RPBE": [3.5, 2.9, 2.5]}}}, "in_rev-vdW-DF2": {"apart": {"BF*": "B to 6 B and 1 Mo", "B*": "B to 6 B and 1 Mo", "F*": "F to 1 B"}, "along_the_path": {"before": {"eV_against_the_top_on_the_structures_mesh": -0.54, "parting_B1–F2_Å": 1.36, "bonded": "B to 3 B and 3 Mo"}, "top": {"eV_against_the_top_on_the_structures_mesh": 0.0, "parting_B1–F2_Å": 1.76, "bonded": "B to 4 B and 3 Mo; F to 1 B"}, "after": {"eV_against_the_top_on_the_structures_mesh": -0.79, "parting_B1–F2_Å": 2.65, "bonded": "B to 4 B and 3 Mo; F to 1 B"}}, "at_the_top": {"bonds_to_the_slab_Å": {"B1–B(l)": [1.8, 1.8, 1.8, 1.96], "B1–Mo(s)": [2.35, 2.44, 2.44], "F2–B(l)": [1.52]}, "own_bonds_Å": {"B1–F2": 1.76}, "bader_charge_e": -0.72, "bader_charges_e": {"B1": 0.06, "F2": -0.79}, "work_function_eV": {"the_layer_alone": 5.95, "with_it": 5.92}, "wavenumbers_cm-1": "235i 225 363 453 536 586", "structure_Å": "B1 0.00 0.00 1.46; F2 -0.84 0.59 2.90; Mo(s) -1.89 -0.52 0.01; Mo(s) 0.69 -0.49 -0.73; Mo(s) -0.14 1.96 0.01; B(l) 1.47 -1.04 1.42; B(l) 1.59 0.79 1.13; B(l) -0.22 -1.76 1.13; B(l) -1.59 1.12 1.69"}}, "notes": ["The equation's B* is a further atom on the whole layer, which is often bound more weakly than the layer's own, and its coverage isn't the layer's."], "run_times": ["a search for a fragment's layers with the learned potential PET-MAD (90 atoms): 1,291 s on 16 vCPUs (AMD EPYC).", "anneals by molecular dynamics, and relaxations with a learned potential, and not DFT (90 atoms): 108 s on one shared H100.", "relaxations with a learned potential, and not DFT (90 atoms): 1 s on one shared H100.", "rev-vdW-DF2 relaxation of a slab in our DFT code, 5 runs (90 atoms): 45 to 69 s each on 16 vCPUs (AMD EPYC).", "rev-vdW-DF2 single point on a slab in our DFT code, with a search for lower electronic states, 4 runs (90 to 92 atoms): 34 to 923 s each on 16 vCPUs (AMD EPYC, Intel Xeon).", "a search for a fragment's poses with the learned potential PET-MAD (92 atoms): 223 s on 16 vCPUs (Intel Xeon).", "a search for a step's saddles with the learned potential PET-MAD (92 atoms): 419 s on 16 vCPUs (Intel Xeon).", "rev-vdW-DF2 search for a saddle and its ends in our DFT code, with the learned potential PET-MAD choosing the steps (92 atoms): 421 s on 16 vCPUs (AMD EPYC).", "r²SCAN+rVV10 single point on a slab in our DFT code, with a search for lower electronic states, 2 runs (90 to 92 atoms): 145 to 268 s each on 16 vCPUs (AMD EPYC, Intel Xeon).", "optB88-vdW single point on a slab in our DFT code, with a search for lower electronic states, 2 runs (90 to 92 atoms): 79 to 82 s each on 16 vCPUs (AMD EPYC, Intel Xeon).", "RPBE single point on a slab in our DFT code, with a search for lower electronic states, 2 runs (90 to 92 atoms): 48 to 146 s each on 16 vCPUs (AMD EPYC, Intel Xeon).", "rev-vdW-DF2 force constants of an adsorbate by finite differences in our DFT code (92 atoms): 281 s on 16 vCPUs (Intel Xeon)."]}